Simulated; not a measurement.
{"formula": "Na3SbO3", "space_group": "I-43m", "property": "doping limits", "method": {"name": "r²SCAN supercells of the charged native defects, at one k-point, corrected for their size, and set against HSE06's band edges", "program": "VASP 6.6.1, with our DFT code for the band edges and the permittivity, and pydefect 0.10.1 for the correction", "known_error": "Where two crystals' limits differed by 0.75 eV or more, the one with the lower value had reached the higher measured carrier density in 26 of 26 p-type pairs, mostly against three oxides, and 36 of 47 n-type ones, and in wide gaps the limits can be too hopeful by 0.7 eV or more."}, "notes": ["The limits are from vacancies of Na, Sb and O; interstitial Na, Sb and O; the antisites O on Na, O on Sb, Na on O, Sb on O, Sb on Na and Na on Sb. Net charges are in brackets, with any spin. With its electrons paired, each is taken at its usual charges, or, if it has none, at growing charges of both signs, up to one that is too great for it, and beyond 4 only as far as its ions' full charges lead. Unpaired electrons are tried where one of those states has a level for them. A listed state needn't be the defect's stable one anywhere in the gap, and at a high charge may include carriers that the host traps beside it. The supercell has 56 atoms, and its images lie 9.5 Å apart. There, at one mean-value k-point, away from Γ, VASP relaxed 80 defect structures with PBEsol, and then, with r²SCAN, each defect's best at each charge that it held. A relaxation stops, often at its first step in the second functional, once it is predicted to gain under 4 meV more in the first or 8 meV in the second, and that gain is counted. One that runs out of steps may have up to 50 meV left. The size correction (after Kumagai and Oba) uses a static permittivity of 6.5.", "A limit is the Fermi level at which the first of these native defects costs nothing, and says nothing of whether a dopant dissolves or is shallow.", "The remaining notes are on the crystal's structure and ground state.", "The gap in r²SCAN is typically 20 to 30% too narrow, by our tests."], "caution": "Some of these results are doubtful; see the notes after them.", "values": {"host_band_gap_eV": 4.08, "p_type_limit_above_valence_band_eV": 0.3, "n_type_limit_below_conduction_band_eV": 0.35, "growth_for_these_limits": "the best for each doping", "are_only_lower_bounds": true}, "structure": {"cell": {"a": 9.465}, "sites": [["Na", "24g", 0.1216, 0.1216, 0.3972], ["Sb", "8c", 0.3547, 0.3547, 0.3547], ["O", "24g", 0.1304, 0.1304, 0.6486]], "relaxed_in": "r²SCAN", "starting_structure": "a calculated one from the Materials Project"}, "ground_state": {"method": "r²SCAN", "program": "our DFT code", "energy_above_hull_meV_per_atom": 0, "magnetic_order": "none"}, "notes_on_the_results": {"notes": ["Aligned by the mean electrostatic potential, HSE06's valence-band top lies 0.44 eV below r²SCAN's, and its conduction-band bottom 0.24 eV above r²SCAN's, whose gap is 3.40 eV with the supercell's settings. These values leave out spin–orbit coupling, which narrows the ground state's gap by 0.05 eV. The chemical potentials are bounded by the crystal's competing phases, calculated in our DFT code with r²SCAN at 0 K, and by O₂ at 1000 K and 1 bar, with free energies from CODATA and the NIST-JANAF tables. Any lower form of its own formula is ignored.", "p-type limit: 0.30 eV, counted from the valence-band top into the gap. With the Fermi level there, the O vacancy (2+) and interstitial Na (+) cost nothing. This is in the growth that favours p-type doping most, with chemical potentials, counted from the elements at 0 K, of −0.85 eV for Na, −1.18 eV for Sb and −2.72 eV for O, in equilibrium with solid Na₃SbO₄ from the Materials Project.", "In that growth, with the Fermi level at the valence-band top, the formation energies, in the order in which the donors would pin it, are −0.59 eV for the O vacancy (2+), −0.30 eV for interstitial Na (+), −0.09 eV for the O vacancy (+, spin 1/2), 0.17 eV for Na on O (2+, spin 1/2), 0.34 eV for Na on O (3+), 1.00 eV for Sb on Na (3+, spin 1/2), 0.68 eV for Sb on Na (2+), 1.59 eV for Sb on Na (4+), 3.06 eV for Sb on O (4+, spin 1/2), 2.56 eV for Sb on O (3+), 2.56 eV for interstitial Sb (3+), 4.44 eV for Sb on O (5+), 3.95 eV for interstitial Sb (4+, spin 1/2), 1.30 eV for Na on O (+), 2.84 eV for Sb on O (2+, spin 1/2), 1.80 eV for Sb on Na (+, spin 1/2), 6.50 eV for O on Na (2+, spin 1/2), 3.30 eV for Sb on O (+), 6.06 eV for O on Na (+) and 7.70 eV for O on Sb (+). Where a defect costs more at a greater charge, by these energies it never takes that charge with the Fermi level in the gap. For a lower form of Sb on O (5+) there is only a rough estimate from PBEsol, by which it would pin the Fermi level later. Around the O vacancy (2+), its nearest Sb (at first 1.96 Å away) moves about 0.3 Å outwards, and its 3 nearest Na (at first 2.38 Å away) move by 0.1 to 0.4 Å outwards.", "n-type limit: 0.35 eV, counted from the conduction-band bottom into the gap. With the Fermi level there, the Na vacancy (−) and interstitial O (2−) cost nothing. This is in the growth that favours n-type doping most, with chemical potentials, counted from the elements at 0 K, of −0.65 eV for Na, −0.35 eV for Sb and −3.20 eV for O, in equilibrium with solid Na₃Sb from the Materials Project.", "In that growth, with the Fermi level at the conduction-band bottom, the formation energies, in the order in which the acceptors would pin it, are −0.35 eV for the Na vacancy (−), −0.70 eV for interstitial O (2−), −0.75 eV for O on Na (3−), 0.10 eV for Na on Sb (2−), 0.47 eV for Na on Sb (3−, spin 1/2), 0.44 eV for O on Na (2−, spin 1/2), 0.49 eV for interstitial O (−, spin 1/2), 2.01 eV for the Sb vacancy (3−), 2.92 eV for the Sb vacancy (4−, spin 1/2), 5.36 eV for O on Sb (4−, spin 1/2), 2.77 eV for the Sb vacancy (2−, spin 1/2), 4.35 eV for O on Sb (3−), 7.80 eV for O on Sb (5−), 1.90 eV for Sb on O (−), 1.99 eV for Na on Sb (−, spin 1/2), 2.42 eV for O on Na (−), 5.38 eV for O on Sb (2−, spin 1/2), 4.18 eV for Na on O (−) and 7.53 eV for O on Sb (−). Where a defect costs more at a greater charge, by these energies it never takes that charge with the Fermi level in the gap. For a lower form of O on Sb (5−) there is only a rough estimate from PBEsol, by which it would pin the Fermi level later. Around the Na vacancy (−), its 5 nearest O (at first 2.38 to 2.43 Å away) move about 0.15 Å outwards.", "HSE06 often falls short in a gap this wide. DD-RSH-CAM, a hybrid whose exact exchange follows the crystal's screening in r²SCAN, puts the band edges 5.5 eV apart, by our DFT code and without spin–orbit coupling. In oxides that is often 0.5 eV or more too wide. With its edges in place of HSE06's, the same defects would give a p-type limit of 1.27 eV and an n-type limit of 0.76 eV. In our tests on four oxides and nitrides, published n-type limits lay within about 0.2 eV of DD-RSH-CAM's, and three p-type ones between the two hybrids'.", "Interstitial Sb (5+), interstitial Sb (2+), O on Na (3+), O on Sb (3+) and O on Sb (2+) are left out, since each doesn't hold that charge here, and takes electrons from the valence band or from distant atoms. Na on O (3−), Na on O (2−), Sb on O (3−) and Sb on O (2−) are left out, since each doesn't hold that charge here, and gives electrons to the conduction band or to distant atoms. Whether a defect holds a charge was tested only in PBEsol or r²SCAN, so a state that is left out might be held with the Fermi level between r²SCAN's band edge and HSE06's. The p-type limit lies beyond r²SCAN's own band edge, so such a state could pin the Fermi level sooner. A hole or an electron in a wide orbital that is made of a band's own states is taken to move with that band's edge from r²SCAN to HSE06. The formation energies above include that change, which is 0.44 eV for interstitial Sb (4+, spin 1/2), 0.44 eV for O on Na (2+, spin 1/2) and 0.49 eV for Na on O (−).", "A self-trapped hole in the perfect crystal, which isn't counted here, costs nothing with the Fermi level 0.45 eV above the valence-band top, so by this method it pins the Fermi level there first.", "A self-trapped electron in the perfect crystal, which isn't counted here, costs nothing with the Fermi level perhaps 0.51 eV below the conduction-band bottom, so by this method it pins the Fermi level there first."]}, "run_times": {"this_property": ["Our DFT code, HSE06 single point with band energies (28 atoms, 3×3×3 k-mesh, bands at 2 k-points): 69 s on 16 vCPUs (AMD EPYC).", "Our DFT code, r²SCAN single point with band energies (28 atoms, 4×4×4 k-mesh, bands at 4 k-points): 17 s on 4 vCPUs (AMD EPYC).", "Our DFT code, r²SCAN DFPT Γ-point phonons, permittivity and Born charges with their ground state (28 atoms, 3×3×3 k-mesh, further k-points of its own for the field's response): 50 s on 16 vCPUs (AMD EPYC).", "pydefect, finite-size charge corrections, 119 runs: 2 to 3 s each on 4 vCPUs, summing to 4.7 min.", "Our DFT code, r²SCAN DFPT permittivity and Born charges with their ground state (28 atoms, 3×3×3 k-mesh, further k-points of its own for the field's response): 16 s on 16 vCPUs (AMD EPYC).", "Our DFT code, RPA@r²SCAN dielectric matrix at one q-point with its ground state (28 atoms, 1 k-point, 1,769 empty bands, 150 eV screening cutoff): 62 s on 16 vCPUs (Intel Xeon).", "Our DFT code, DD-RSH-CAM single point (28 atoms, 3×3×3 k-mesh): 59 s on 16 vCPUs (Intel Xeon).", "Our DFT code, DD-RSH-CAM's screened stand-in single point with band energies (28 atoms, 3×3×3 k-mesh, bands at 2 k-points): 60 s on 16 vCPUs (AMD EPYC).", "Its runs, timed or not, include those on the perfect crystal, and any on an element, but not those behind its hull of competing phases."]}}